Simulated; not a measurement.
{"formula": "Sr2ScPaS6", "space_group": "P2_1/c", "property": "orbital make-up of the electronic states", "method": {"name": "r²SCAN+rVV10, with Löwdin's projections of the states", "program": "our DFT code", "known_error": "In our tests on 61 crystals, our DFT code and VASP agreed within 0.05 eV on a centre and 1 point on a share nine times in ten, but another choice of orbitals often changes a share by 10 to 60% of itself, and typically moves a centre by 0.1 eV, or by 0.3 for an early metal's d and 0.7 for a metal's p."}, "notes": ["Our DFT code projects the states on free atoms' orbitals, made orthogonal by Löwdin's method, and our own script averages over energy, so counts and shares are approximate.", "A shell's centre is the mean energy of the middle 80% of its filled states, over all its element's atoms, and its marks are the means around their 10% and 90% points. Its count includes its share of the bonds, so a formally empty shell has one too.", "In reality the 5f states of Pa are much changed by spin–orbit coupling and by correlation, which are left out, so their figures are only a rough guide.", "The shares of the highest filled and the lowest empty state are means over any states that are degenerate with them. Those within 0.3 eV can differ, since a flatter band nearby can outweigh that state.", "The rest of the states lies in shells that aren't named, such as most elements' outer s, or in no orbital, as between the atoms. Most metals' empty p shells aren't projected on, so their neighbours' counts and shares take in part of that weight.", "The empty d shell of Sr is projected on for the shares, and not for the counts.", "The d shells of Sr, Sc and Pa are wide enough to take in part of the neighbours' states, so their weight in the filled states can be too high.", "The remaining notes are on the crystal's structure and ground state.", "Few compounds of Pa have been made, so a missing competing phase is likelier than usual.", "The gap in r²SCAN+rVV10 is typically 20 to 30% too narrow, by our tests.", "With spin–orbit coupling a gap in r²SCAN+rVV10 is usually too narrow, so it needn't be nearer the real one than the gap without."], "structure": {"cell": {"a": 6.817, "b": 7.264, "c": 11.971, "beta": 124.1}, "sites": [["Sr", "4e", 0.2225, 0.0791, 0.7482], ["Sc", "2a", 0, 0, 0], ["Pa", "2d", 0.5, 0, 0.5], ["S", "4e", 0.1347, 0.198, 0.4466], ["S", "4e", 0.253, 0.6938, 0.4463], ["S", "4e", 0.3506, 0.0271, 0.2461]], "relaxed_in": "r²SCAN+rVV10", "starting_structure": "a calculated one from the Alexandria database"}, "values": {"filled_shells": {"Sc 3d": {"electrons_per_atom": 1.6, "centre_eV": null, "lower_mark_eV": null, "upper_mark_eV": -0.8}, "Pa 6d": {"electrons_per_atom": 2.9, "centre_eV": null, "lower_mark_eV": null, "upper_mark_eV": -1.2}, "Pa 5f": {"electrons_per_atom": 1.7, "centre_eV": -0.97, "lower_mark_eV": -3.1, "upper_mark_eV": -0.4}, "S 3p": {"electrons_per_atom": 4.8, "centre_eV": -1.47, "lower_mark_eV": -2.9, "upper_mark_eV": -0.3}}, "shares_within_0.3_eV_of_the_valence_band_top_percent": {"S 3p": 88, "Sr 4d": 4, "Pa 5f": 3, "Sc 3d": 1, "Pa 6d": 1, "the rest": 2}, "shares_within_0.3_eV_of_the_conduction_band_bottom_percent": {"Pa 5f": 85, "Sc 3d": 8, "S 3p": 2, "Sr 4d": 2, "Pa 6d": 1, "the rest": 2}, "shares_of_the_highest_filled_state_percent": {"S 3p": 94, "Sr 4d": 4, "Pa 6d": 1, "the rest": 1}, "shares_of_the_lowest_empty_state_percent": {"Pa 5f": 88, "Sc 3d": 9, "Sr 4d": 2, "S 3p": 1, "the rest": 1}}, "ground_state": {"method": "r²SCAN+rVV10", "program": "our DFT code", "energy_above_hull_meV_per_atom": 0, "magnetic_order": "none"}, "notes_on_the_results": {"notes": ["Part of Sc 3d lies far down, among the s bands, which pull its lower mark down to −8.5 eV, and can pull its centre too, which comes out at −2.29 eV, so neither is given as a value.", "Part of Pa 6d lies far down, among the s bands, which pull its lower mark down to −11.4 eV, and can pull its centre too, which comes out at −4.02 eV, so neither is given as a value.", "Energies are from the valence-band top, and states are counted down to −12 eV, or −17 for Sc 3d, Pa 6d and S 3p. A shell may have gaps between its marks, so its centre is a mean and needn't be a level. Weight in a distant band can pull a mark far out, and the centre too."]}, "run_times": {"this_property": ["Our DFT code, r²SCAN+rVV10 single point with density of states, 2 runs (20 atoms, 48 k-points, 384-point k-mesh for the density of states): 94 to 98 s each on 16 vCPUs (Intel Xeon).", "Of these, the runs added for the analysis of the shells (methods run: r²SCAN+rVV10) used 26 vCPU-minutes.", "Of these, the runs added for the analysis of the band edges (methods run: r²SCAN+rVV10) used 25 vCPU-minutes.", "A calculation may also rest on runs that weren't added for it."]}}